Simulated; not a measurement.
{"formula": "PbBi2S4", "space_group": "Pnma", "property": "relaxed structure and ground state", "method": {"name": "RPBE", "program": "dft", "in_general": "The crystal is relaxed with density functional theory in a plane-wave PAW code, using RPBE, a GGA functional, with spin. DFT starts from a learned potential's guess (PET-MAD or PET-OMat) where that lies near the starting structure, and from the starting structure too where the guess goes far. A few collinear magnetic orders are tried wherever a moment survives, and the relaxation keeps the starting symmetry unless such an order lowers it. All this is at 0 K, for perfectly ordered crystals, without zero-point energy, spin–orbit coupling, a Hubbard U or long-range dispersion forces.", "caveats": ["Spin–orbit coupling, which is left out, may narrow or close this gap. In our tests on 266 insulators with bismuth, pooled over methods from PBE and r²SCAN to hybrids and G₀W₀, it took 0.45 eV off the gap in the median, and up to 1.7."]}, "structure": {"cell": {"a": 12.932, "b": 4.104, "c": 15.217}, "sites": [["Pb", "4c", 0.2037, 0.25, 0.182], ["Bi", "4c", 0.0774, 0.25, 0.9028], ["Bi", "4c", 0.0515, 0.25, 0.3924], ["S", "4c", -0.0114, 0.25, 0.2114], ["S", "4c", 0.0861, 0.25, 0.5775], ["S", "4c", 0.2946, 0.25, 0.8182], ["S", "4c", 0.3803, 0.25, 0.532]], "relaxed_in": "RPBE", "starting_structure": "a measured one from the Crystallography Open Database", "before_relaxation": {"space_group": "Pnma", "cell": {"a": 11.802, "b": 4.076, "c": 14.569}, "sites": [["Pb", "4c", 0.2467, 0.25, 0.1526], ["Bi", "4c", 0.0681, 0.25, 0.8906], ["Bi", "4c", 0.1019, 0.25, 0.4053], ["S", "4c", 0.0174, 0.25, 0.2117], ["S", "4c", 0.0532, 0.25, 0.5931], ["S", "4c", 0.2587, 0.25, 0.7972], ["S", "4c", 0.3356, 0.25, 0.5161]]}}, "values": {"volume_Å3_per_atom": 28.85, "density_g_per_cm3": 6.2, "formation_energy_eV_per_atom": -0.37, "band_gap_eV": 1.26, "least_direct_gap_eV": 1.42, "magnetic_order": "none"}, "measured": ["The calculation began from the structure of COD 9010916 (Olsen et al., Physics and Chemistry of Minerals, 2007, doi:10.1007/s00269-007-0163-9)."], "notes_on_the_results": {"notes": ["Relaxed PbBi₂S₄: space group Pnma, 28 atoms in the primitive cell, 28.85 Å³ per atom, 6.20 g/cm³", "Neighbours: Pb has 5 S (1 at 2.82, 2 at 2.92 and 2 at 3.26 Å) [2 more S at 3.76 Å]. Bi1 and Bi2 have 6 S at 2.73 to 3.09 Å [BiS₆ octahedron, uneven bonds, angles 80 to 105°]. S1 has 1 Pb at 2.82 Å and 3 Bi (2 at 2.82 and 1 at 2.87 Å). S2 has 3 Bi (2 at 2.75 and 1 at 2.85 Å). S3 has 2 Pb at 2.92 Å and 3 Bi (2 at 3.07 and 1 at 3.09 Å). S4 has 3 Bi (1 at 2.73 and 2 at 2.89 Å) and 2 Pb at 3.26 Å. The shortest Pb–Bi distance is 3.76 Å.", "DFT ends in this structure both from the starting structure and from a learned potential's guess.", "Formation energy: −0.370 eV per atom, from fcc Pb (space group Fm-3m), rhombohedral Bi (space group R-3m) and orthorhombic S₈ (space group Fddd).", "Magnetism: no moments survive from a start with parallel spins.", "Band gap (RPBE): 1.26 eV, indirect, from a point near k = (0, 0.4, 0) to the zone-boundary point k = (0, 0, 0.5). The least direct gap is 1.42 eV, at the zone-boundary point k = (0, 0, 0.5). Spin–orbit coupling, which is left out, may narrow or close this gap. In our tests on 266 insulators with bismuth, pooled over methods from PBE and r²SCAN to hybrids and G₀W₀, it took 0.45 eV off the gap in the median, and up to 1.7. Here k is in the reciprocal axes of the conventional cell."]}, "run_times": {"this_calculation": ["The learned potential PET-MAD, first guess at the structure, which DFT may not use (28 atoms): 10 s on 4 vCPUs (AMD EPYC).", "RPBE single point, 2 runs (28 atoms, 12 k-points, spin-polarised): 81 to 85 s each on 4 vCPUs (Intel Xeon).", "RPBE relaxation, 5 runs (28 atoms): from 34 s (8 k-points, 2 steps) to 2.1 min (12 k-points, 13 steps) on 4 vCPUs (Intel Xeon), summing to 7.1 min.", "RPBE relaxation (28 atoms, 60 k-points, 7 steps): 91 s on 16 vCPUs (Intel Xeon).", "RPBE single point with band energies, 2 runs (28 atoms, 12 k-points): 8 s (bands at 17 k-points) and 15 s (bands at 46 k-points) on 16 vCPUs (AMD EPYC).", "Together these used 71 vCPU-minutes."]}}